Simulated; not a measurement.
{"formula": "Sn2SbSe6", "space_group": "C2/m", "property": "one free layer's structure and bands, and the energy to peel it off the crystal", "method": {"name": "r²SCAN+rVV10", "program": "dft", "known_error": "In our tests its exfoliation energies lay within the wide scatter of measurements for three crystals and 35% under the one measurement for a fourth, and of gapless layers only graphene has been compared, whose work function it put 0.3 eV too low."}, "notes": ["The layer's values leave out spin–orbit coupling.", "The shortest contact between the crystal's layers is Se–Se.", "The layer was relaxed with about 14 Å of vacuum between its images, keeping its symmetry, and wasn't tested for distortions or unstable vibrations. Its cell is converged to about 0.3% by its stress, with any steps made between relaxations in fixed cells.", "The space group and the ground state are the bulk crystal's, as are the sizes of the errors in the later notes, though their warnings about the method hold for the layer too."], "structure": {"free_layer": {"layer_group_in_its_standard_setting": "c2/m11", "cell": {"a": 3.819, "b": 10.152, "gamma": 100.84}, "columns": ["element", "x", "y", "height_Å"], "atoms": [["Sn", 0.6675, 0.335, -0.005], ["Sn", 0.3325, 0.665, 0.005], ["Sb", 0.0, 0.0, 0.0], ["Se", 0.5575, 0.115, -1.622], ["Se", 0.2227, 0.4453, -1.585], ["Se", 0.8862, 0.7723, -1.585], ["Se", 0.1138, 0.2276, 1.585], ["Se", 0.7773, 0.5547, 1.585], ["Se", 0.4425, 0.885, 1.622]], "relaxed_in": "r²SCAN+rVV10"}, "bulk_crystal": {"cell": {"a": 16.845, "b": 3.814, "c": 7.611, "beta": 102.84}, "sites": [["Sn", "4i", 0.3325, 0, 0.6647], ["Sb", "2a", 0, 0, 0], ["Se", "4i", 0.1689, 0, 0.0827], ["Se", "4i", 0.1675, 0, 0.5884], ["Se", "4i", 0.499, 0, 0.7365]], "relaxed_in": "r²SCAN+rVV10", "starting_structure": "a calculated one from the Alexandria database"}}, "values": {"exfoliation_energy_meV_per_Å2": 18.1, "exfoliation_energy_meV_per_atom": 77, "layer_band_gap_eV": 0.0, "layer_states_at_fermi_level_per_eV_per_atom": 0.2, "layer_work_function_eV": 5.54, "layer_magnetic_order": "none", "layer_thickness_between_outermost_nuclei_Å": 3.24, "layer_strain_when_freed_percent": {"least": -0.5, "greatest": 0.1}, "layer_spacing_in_the_crystal_Å": 6.24, "shortest_contact_between_layers_Å": 3.61}, "ground_state": {"method": "r²SCAN+rVV10", "program": "dft", "energy_above_hull_meV_per_atom": 21, "magnetic_order": "none"}, "run_times": {"this_property": ["r²SCAN+rVV10 single point, 9 runs (9 atoms): from 11 s (90 k-points, cell with vacuum) to 46 s (990 k-points) on 16 vCPUs (AMD EPYC), summing to 4.9 min.", "r²SCAN+rVV10 relaxation in a fixed cell, 4 runs (9 atoms, 90 k-points, cell with vacuum): from 13 s to 18 s (both of those: 4 steps) on 16 vCPUs (AMD EPYC), summing to 62 s.", "r²SCAN+rVV10 single point with band energies (9 atoms, 90 k-points, bands at 96 k-points, cell with vacuum): 19 s on 16 vCPUs (AMD EPYC).", "Together these used 1.7 vCPU-hours."]}}